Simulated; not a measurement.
{"formula": "Ba4AlSbO8", "space_group": "Cmmm", "property": "spin–orbit splittings at the band edges", "method": {"name": "r²SCAN with spin–orbit coupling", "program": "dft", "known_error": "In our tests on 11 semiconductors with no atom heavier than tellurium, r²SCAN's split-off energies were typically 5% under the measured ones (in Carrier and Wei, arXiv:cond-mat/0403409), while its gaps are usually too narrow, and its spin splittings have had only one test against measurement (Sakano et al., arXiv:1205.3005)."}, "notes": ["The bands, and so the gap, were made self-consistent with spin–orbit coupling, with no atom moved.", "The crystal has an inversion, which with time reversal keeps every level twofold, so no band's spins are split.", "Coordinates of k are in the reciprocal axes of the conventional cell.", "The remaining notes are on the crystal's structure and ground state.", "The gap in r²SCAN is typically 20 to 30% too narrow, by our tests."], "values": {"r²SCAN_gap_without_the_coupling_eV": 3.5, "r²SCAN_gap_with_the_coupling_eV": 3.51, "valence_top_at": "near k = (0, 0.92, 0.5)", "conduction_bottom_at": "Γ", "valence_spin_splitting_meV": 0, "valence_spin_splitting_coefficient_α_eV_Å": 0, "conduction_spin_splitting_meV": 0, "conduction_spin_splitting_coefficient_α_eV_Å": 0}, "structure": {"cell": {"a": 5.702, "b": 13.236, "c": 5.696}, "sites": [["Ba", "4i", 0, 0.3521, 0], ["Ba", "4j", 0, 0.1441, 0.5], ["Al", "2a", 0, 0, 0], ["Sb", "2c", 0.5, 0, 0.5], ["O", "4i", 0, 0.1434, 0], ["O", "4j", 0, 0.3487, 0.5], ["O", "8o", 0.2512, 0, 0.2513]], "relaxed_in": "r²SCAN", "starting_structure": "a calculated one, made by putting other elements into a structure from the Materials Project or the Crystallography Open Database and relaxing it with the learned potential PET-OMat"}, "ground_state": {"method": "r²SCAN", "program": "dft", "energy_above_hull_meV_per_atom": 0, "magnetic_order": "none"}, "notes_on_the_results": {"notes": ["Without the coupling, neither edge is a threefold level that lies clear of the other bands, so no split-off energy is given."]}, "run_times": {"this_property": ["r²SCAN+SOC single point with band energies (14 atoms, 48 k-points, with a search for the band edges over many further k-points): 34 s on 16 vCPUs (Intel Xeon)."]}}